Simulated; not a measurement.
{"formula": "Cs2MnVS4", "space_group": "Fddd", "property": "relaxed structure and formation energy", "method": {"name": "r²SCAN+rVV10", "program": "dft"}, "notes": ["A learned potential took the relaxation's first steps, and DFT finished it. No distortion of lower symmetry was looked for, except any that an order of spins or orbitals brings, so the crystal may be unstable against one.", "The hull is built from a list of measured and predicted phases of these elements, in the same method. Most of those were relaxed by a learned potential and then loosely by DFT, which in a few left the potential's cell as it was.", "In our tests the cohesive energies of 22 transition metals missed by 0.4 eV per atom on average, and a compound carries its elements' errors in proportion.", "Without a U, the gap in r²SCAN+rVV10 of a compound with moments on an open d shell can be several times too narrow.", "r²SCAN+rVV10 can choose the wrong magnetic order, or give one to a crystal that really has none."], "caution": "Some of these results are doubtful; see the notes after them.", "structure": {"origin_choice": 2, "cell": {"a": 5.639, "b": 13.944, "c": 24.38}, "sites": [["Cs", "16g", -0.375, 0.125, 0.3022], ["Mn", "8a", 0.125, 0.125, 0.125], ["V", "8b", 0.125, 0.125, 0.625], ["S", "32h", 0.1026, 0.2829, 0.9265]], "relaxed_in": "r²SCAN+rVV10", "before_relaxation": {"source": "a calculated one from the Alexandria database", "space_group": "Fddd", "origin_choice": 2, "cell": {"a": 5.534, "b": 14.377, "c": 25.236}, "sites": [["Cs", "16g", 0.125, 0.125, 0.2999], ["Mn", "8a", 0.125, 0.125, 0.125], ["V", "8b", 0.125, 0.125, 0.625], ["S", "32h", 0.1082, 0.2848, 0.8253]]}}, "values": {"formation_energy_eV_per_atom": -1.355, "energy_above_hull_meV_per_atom": 16, "cohesive_energy_eV_per_atom": 4.14, "band_gap_eV": 0.47, "gap_is_direct": false, "least_direct_gap_eV": 0.78, "density_g_per_cm3": 3.46, "volume_Å3_per_atom": 29.95, "magnetic_order": "ferrimagnetic", "kind_of_order_is_decided_in_this_method": false, "net_moment_μB_per_formula_unit": 4.0, "dimensions_of_bonding": 3, "is_polar": false, "nearest_neighbours_Å": {"V–S": 2.21, "Mn–S": 2.36, "Cs–S": 3.52}, "neighbours": {"Cs": "8 S at 3.52 to 3.75 Å", "Mn": "4 S at 2.36 Å and 2 V at 2.82 Å [MnS₄ tetrahedron, angles 99 to 116°]", "V": "4 S at 2.21 Å and 2 Mn at 2.82 Å [VS₄ tetrahedron]", "S": "1 V at 2.21 Å, 1 Mn at 2.36 Å (V–S–Mn 76°) and 4 Cs at 3.52 to 3.75 Å"}, "lowest_mixture_of_other_formulas": [{"formula": "Cs3VS4", "space_group": "Pnma", "share_of_atoms": 0.5, "formation_energy_eV_per_atom": -1.453, "structure_is_from": "the Materials Project"}, {"formula": "Cs2Mn3S4", "space_group": "Ibam", "share_of_atoms": 0.281, "formation_energy_eV_per_atom": -1.342, "structure_is_from": "the Materials Project"}, {"formula": "MnV2S4", "space_group": "C2/m", "share_of_atoms": 0.219, "formation_energy_eV_per_atom": -1.218, "structure_is_by_analogy": true}], "energy_above_that_mixture_meV_per_atom": 16}, "notes_on_the_results": {"notes": ["The crystal's relaxation moved far from the starting structure.", "Through its 4 S, Mn shares edges with 2 V. Through its 4 S, V shares edges with 2 Mn. That count leaves out Cs.", "The formation energy is relative to bcc Cs, antiferromagnetic δ-Mn (lower in r²SCAN+rVV10 than its usual form), bcc V and orthorhombic S₈.", "Another structure of this formula, one from Alexandria in space group C2/c, is level with the crystal, and has nearly the same volume.", "The relaxed crystal is itself among the listed phases, one built by analogy with a form of Cs₂AgVS₄.", "The magnetic order is undecided, since the lowest states are too close to rank with confidence.", "The band gap is indirect, from a point near k = (0.53, 0.05, 0.01) to Γ. Both edges of the gap belong to the minority spin. The least direct gap within one spin lies at a point near k = (0.52, 0.1, 0.06). Here k is in the reciprocal axes of the conventional cell."], "on_the_method": {"known_error": "On compounds with a large volume per atom in our tests, it missed measured formation enthalpies by 0.06 eV per atom and volumes by 1.7% on average. Its competing phases and elements may have used any of our builds. Put on one zero, their energies agreed within 0.13 meV per atom in nine of ten, but about one magnetic run in fifty ended in another state."}}, "run_times": {"relaxation_and_ground_state": ["The learned potential PET-OMat, first guess at the structure, which DFT may not use (16 atoms): 7 s on 4 vCPUs (Intel Xeon).", "r²SCAN+rVV10 single point, 2 runs (16 atoms, spin-polarised): 70 s (30 k-points, light settings) and 2.0 min (20 k-points) on 4 vCPUs (Intel Xeon).", "r²SCAN+rVV10 relaxation (16 atoms, 80 k-points, spin-polarised, 5 steps): 3.4 min on 16 vCPUs (Intel Xeon).", "r²SCAN+rVV10 single point, 20 runs (spin-polarised): from 7 s (16 atoms, 40 k-points, light settings) to 2.5 min (32 atoms, 48 k-points) on 16 vCPUs, summing to 10 min.", "r²SCAN+rVV10 single point, 2 runs (16 atoms, 30 k-points, spin-polarised, light settings): 23 to 31 s each on 4 vCPUs (Intel Xeon).", "r²SCAN+rVV10 relaxation, 4 runs (32 atoms, 24 k-points, spin-polarised): from 79 s (6 steps) to 4.7 min (13 steps) on 16 vCPUs, summing to 11 min.", "r²SCAN+rVV10 single point with band energies, 3 runs (16 atoms, 96 k-points, spin-polarised): from 30 s (bands at 134 k-points) to 40 s (bands at 48 k-points) on 16 vCPUs, summing to 1.7 min.", "Together these used 7.3 vCPU-hours."]}}